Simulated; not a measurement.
{"fragment": "CH3C(C)CHC(C)CH3", "formula": "C7H7", "covered_by": "O*, 4 in the cell, or 3.9 a nm²", "face": "Ru(0001)", "about": "Part of a network of reactions for the thermal atomic layer deposition of Ru on itself. The slab was cut from the crystal at rev-vdW-DF2's lattice (a = 2.711, c = 4.276 Å), and is 6.4 Å thick, with its lowest 50% of atoms held. In rev-vdW-DF2's tests of this slab with Cl, CO and an adatom, a finer k-mesh than the energies' moved an energy of adsorption by up to 0.01 eV (0.5%), a wider cell (where the site was the same) by 0.01 eV (0.6%), and more held layers by 0.07 eV (3.3%), where the percentages are of those energies' mean size.", "method": "Plane-wave PAW DFT in our DFT code. rev-vdW-DF2 made the structures and vibrations, from starts that learned potentials proposed, and r²SCAN+rVV10, optB88-vdW and RPBE are single points on those structures. optB88-vdW is close kin to rev-vdW-DF2, so their agreement shows little. RPBE has no dispersion, so it binds large fragments too weakly, to the slab and to each other. A star marks what is adsorbed. Energies are electronic, with no zero-point energy unless they say so. PET-MAD ran with D3 dispersion. The slab is Ru64, with its lowest 32 atoms held, in a cell of 1.02 nm² by 25 Å, with a dipole correction. Its k-mesh is 2×2 shifted for structures and 3×3 shifted for energies, which are extrapolated from a Gaussian smearing of 0.2 eV. Each energy had a search for lower electronic states. rev-vdW-DF2's also tested for a magnet, and the other methods have spin only where it found one. In a bond or a structure the slab's atoms are marked (s) and the layer's (l), and z is from the slab's highest atom under the layer alone. Atoms count as bonded within 1.22 times the sum of their covalent radii plus 0.1 Å, and hollows of different stacking aren't told apart. Wavenumbers are with the slab held still, so by the reduced mass the stretch of a bond to one of its atoms is too low, by up to about half where that atom is much the lighter. The layer is held still too, so the stretch of a heavy atom's bond to one of its light atoms can be several times too low. The layer's copies are spectators, and whatever the equation names is added to them. Every structure has that same count, which stay whole on the slab but are arranged anew, and its energy is taken against the layer alone, as its own search arranged it, which needn't be the lowest way. What is added can squeeze the spectators into the rest of a small cell, which can cost more than on a wide face at this coverage. Only a metal atom that is added, bare or in a complex, may bond to spectators, and not if one of its ligands is their like. Any other bond to one counts as another species, and so as another step. Whether such a layer would form, or last at a process's temperature, isn't tested here.", "the_layer_alone_in_rev-vdW-DF2": {"copies_by_their_bonds": {"O to 3 Ru": 4}}, "known_errors": ["Against 9 binding energies of H, O and small molecules on Ru, Rh and Ir, derived from measurements, the mean absolute error was 0.33 eV (29% of the mean size) in rev-vdW-DF2, 0.49 (43%) in r²SCAN+rVV10, 0.33 (29%) in optB88-vdW and 0.29 (25%) in RPBE. In rev-vdW-DF2, all of them were too strong. RPBE's error is mostly that of NH₃ and two alkanes, which it binds too weakly or not at all. In rev-vdW-DF2, 7 differences between them of over 0.2 eV (0.61 on average) were 25% off, and 100% had the right sign. So rev-vdW-DF2 missed our pass mark (0.2 eV and 25%, with differences under 50% off and 85% right in sign). Trends between faces are barely tested. No measured case had a halogen, a precursor or a large ligand, or was on Mo or a compound.", "That check is of clean faces. Among spectators only two values were checked, water's binding among O on Ru and CO's barrier to burning among O on Rh (with 0.44 of a layer, against the measured 0.5), and the mean absolute error was 0.18 eV (20% of the mean size) in rev-vdW-DF2, 0.33 (37%) in r²SCAN+rVV10, 0.18 (21%) in optB88-vdW and 0.27 (30%) in RPBE. These are too few for a pass.", "A lower arrangement may exist. A fragment that is no step's reactant has seldom had such a start.", "Of 161 random states and tops on covered faces, a search twice as long from another seed found one lower by over 0.1 eV for 29 (18%), by 1.12 eV at most, and only a higher one for 25. It found one for 1 of the 2 that had none.", "In 14 random cases with no spin in the narrower cells, VASP's r²SCAN+rVV10 gave the saddles' heights over their two ends within 0.008 eV of this program's on average (1.0% of their mean size), and 0.04 eV at worst."], "search": "The learned potential PET-MAD relaxed 56 starts, and then 32 changes to the lowest. Some were set aside, as it broke up (3 starts); it bonded to a spectator (1 start). Another learned potential relaxed the lowest again. DFT relaxed 4 of the proposed structures.", "reaction": "7 CH4(g) → CH3C(C)CHC(C)CH3* + 10.5 H2(g)", "its_energy_eV": {"covered": {"rev-vdW-DF2": 5.38, "r²SCAN+rVV10": 6.11, "optB88-vdW": 5.53, "RPBE": 8.0, "range": "2.62 eV, 42% of their mean size (0.73 eV without RPBE)", "signs": "agree"}, "clean": {"rev-vdW-DF2": 4.64, "r²SCAN+rVV10": 5.23, "optB88-vdW": 4.79, "RPBE": 7.14}}, "rise_from_the_clean_face_eV": {"rev-vdW-DF2": 0.74, "r²SCAN+rVV10": 0.87, "optB88-vdW": 0.74, "RPBE": 0.86, "range": "0.13 eV, 16% of their mean size (0.13 eV without RPBE)", "signs": "agree"}, "in_rev-vdW-DF2": {"bonded": "C to 3 Ru (×2); C to 1 Ru (×2)", "bonded_on_the_clean_face": "C to 3 Ru (×2); C to 1 Ru (×2)", "bonds_to_the_slab_Å": {"C1–Ru(s)": [1.98, 2.01, 2.11], "C2–Ru(s)": [2.24], "C9–Ru(s)": [2.27], "C10–Ru(s)": [1.99, 2.0, 2.1]}, "own_bonds_Å": {"C1–C2": 1.43, "C2–C3": 1.51, "C2–C7": 1.43, "C7–C9": 1.45, "C9–C10": 1.43, "C9–C11": 1.51}, "bader_charge_e": -0.85, "bader_charges_e": {"C1": -0.49, "C2": -0.06, "C3": 0.03, "C7": -0.06, "C9": -0.05, "C10": -0.45, "C11": 0.03}, "work_function_eV": {"the_layer_alone": 5.46, "with_it": 4.68}, "wavenumbers_cm-1": "115 128 139 176 192 205 248 284 309 383 448 458 493 542 571 602 674 876 906 914 987 996 1009 1014 1176 1202 1301 1334 1350 1355 1405 1417 1424 1431 1441 2898 2925 2957 2986 3006 3029 3057", "to_the_nearest_spectators_Å": ["H14–O(l) 2.26", "H12–O(l) 2.98", "H8–O(l) 2.98"], "structure_Å": "C1 0.00 0.00 1.25; C2 -0.94 -0.58 2.16; C3 -1.89 0.23 3.00; H4 -1.44 0.44 3.98; H5 -2.10 1.21 2.52; H6 -2.84 -0.29 3.15; C7 -0.88 -2.00 2.36; H8 -1.72 -2.44 2.92; C9 0.26 -2.86 2.18; C10 1.30 -2.43 1.30; C11 0.38 -4.02 3.14; H12 -0.57 -4.58 3.20; H13 0.61 -3.64 4.15; H14 1.18 -4.71 2.85; Ru(s) -1.44 -0.91 0.01; Ru(s) 1.36 -0.89 0.05; Ru(s) -0.04 1.52 -0.01; Ru(s) -0.09 -3.26 -0.02; Ru(s) 2.69 -3.23 0.09; O(l) 2.69 -4.97 1.19; O(l) -2.74 -4.94 1.18; O(l) -4.19 -2.52 1.27"}, "run_times": ["a search for a fragment's layers with the learned potential PET-MAD (82 atoms): 707 s on 16 vCPUs (AMD EPYC).", "anneals by molecular dynamics, and relaxations with a learned potential, and not DFT (68 atoms): 100 s on one shared H100.", "relaxations with a learned potential, and not DFT, 2 runs (68 to 82 atoms): 1 to 2 s each on one shared H100.", "rev-vdW-DF2 relaxation of a slab in our DFT code, 8 runs (68 to 82 atoms): 27 to 313 s each on 16 vCPUs (AMD EPYC).", "rev-vdW-DF2 single point on a slab in our DFT code, with a search for lower electronic states, 4 runs (68 to 82 atoms): 25 to 1,121 s each on 16 vCPUs (AMD EPYC, Intel Xeon).", "a search for a fragment's poses with the learned potential PET-MAD (78 atoms): 294 s on 16 vCPUs (AMD EPYC).", "a search for a fragment's poses among spectators with the learned potential PET-MAD (82 atoms): 370 s on 16 vCPUs (Intel Xeon).", "r²SCAN+rVV10 single point on a slab in our DFT code, with a search for lower electronic states, 2 runs (68 to 82 atoms): 172 to 237 s each on 16 vCPUs (AMD EPYC, Intel Xeon).", "optB88-vdW single point on a slab in our DFT code, with a search for lower electronic states, 2 runs (68 to 82 atoms): 102 to 125 s each on 16 vCPUs (AMD EPYC, Intel Xeon).", "RPBE single point on a slab in our DFT code, with a search for lower electronic states, 2 runs (68 to 82 atoms): 50 to 97 s each on 16 vCPUs (Intel Xeon).", "rev-vdW-DF2 force constants of an adsorbate by finite differences in our DFT code, 3 runs (82 atoms): 457 to 692 s each on 16 vCPUs (AMD EPYC, Intel Xeon)."]}